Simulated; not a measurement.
{"formula": "BaAu2O4", "space_group": "I4_1/a", "property": "surface energy and band edges", "of": {"face": "(0 0 1)", "termination": "half a plane of Au, with 2 O at 0.81 Å beneath it as cut"}, "method": {"name": "r²SCAN on a slab, with HSE06 for the band edges that are marked so", "program": "dft", "known_error": "In our tests on ten faces, ionisation energies were on average 0.4 eV off in HSE06 and 0.8 in r²SCAN, and up to 1.1 and 1.7 too low (MgO), and seven faces' affinities 0.3 and 0.4 eV off on average, and up to 0.9 and 1.2; the surface energy is untested."}, "notes": ["The band edges are the crystal's own, and leave out the face's states in the gap.", "The cut leaves half of one plane on each side, and a face that ends in a whole plane can have very different values.", "The cut breaks 9.5 Au–O (2.01 Å) and 9.5 Ba–O (2.76 Å) bonds per nm², for the two new faces together.", "The slab is bare and stoichiometric. A learned potential (PET-OMat) chose its cut and starting positions, from which r²SCAN relaxed it, with its middle held. A reconstruction may have been missed.", "The values leave out spin–orbit coupling.", "The remaining notes are on the crystal's structure and ground state.", "In our tests on compounds of Rh, Ir, Pd, Pt or Au with oxygen or a halogen, the gap in r²SCAN was typically 30 to 50% narrower than HSE06's, which may itself be too wide."], "caution": "Some of these results are doubtful; see the notes after them.", "structure": {"origin_choice": 2, "cell": {"a": 6.472, "c": 10.27}, "sites": [["Ba", "4a", 0, 0.25, 0.125], ["Au", "8d", 0, 0, 0.5], ["O", "16f", 0.1491, 0.0153, 0.3291]], "relaxed_in": "r²SCAN", "starting_structure": "a measured one from the Crystallography Open Database", "slab": {"atoms": 112, "thickness_A": 20.5, "surface_cell": {"a": 6.47, "b": 12.94, "gamma": 90.0}}}, "values": {"surface_energy_J_per_m2": 1.36, "ionisation_energy_eV": 5.59, "electron_affinity_eV": 3.75, "ionisation_energy_hse06_eV": 6.51, "electron_affinity_hse06_eV": 3.4, "gap_at_face_eV": 0.59, "filled_surface_states_above_valence_top_eV": 0.9, "empty_surface_states_below_conduction_bottom_eV": 0.35, "tensile_surface_stress_averaged_over_directions_N_per_m": -0.5, "outer_atoms_move_out_from_slab_middle_A": {"Au": -0.86}}, "ground_state": {"method": "r²SCAN", "program": "dft", "energy_above_hull_meV_per_atom": 0, "magnetic_order": "none"}, "notes_on_the_results": {"notes": ["Relaxing forms new O–O bonds of 1.44 Å.", "It moves O atoms by up to 1.2 Å, so the values are of a face that has rearranged, and may no longer end as it was cut.", "Another cut of this face gives 1.64 J/m², as the mean of its two sides."]}, "run_times": {"this_property": ["The learned potential PET-OMat, first guess at the structure, which DFT may not use (14 atoms): 8 s on 4 vCPUs (Intel Xeon).", "The learned potential PET-OMat, screening and relaxations of candidate slabs, 3 runs (at most 128 atoms): from 83 s (1 face) to 6.6 min (12 faces) on 16 vCPUs (Intel Xeon), summing to 11 min.", "r²SCAN relaxation in a fixed cell, 10 runs (cell with vacuum): from 62 s (56 atoms, 6 k-points, 11 steps) to 9.3 min (112 atoms, 18 k-points, 7 steps) on 16 vCPUs (AMD EPYC), summing to 34 min.", "r²SCAN single point, 24 runs: from 10 s (28 atoms, 30 k-points) to 10 min (112 atoms, 45 k-points, cell with vacuum) on 16 vCPUs (AMD EPYC), summing to 55 min.", "r²SCAN single point (14 atoms, 60 k-points): 14 s on 4 vCPUs (AMD EPYC).", "r²SCAN single point with band energies, 3 runs (bands at 17 k-points, cell with vacuum): from 96 s (84 atoms, 6 k-points) to 7.6 min (140 atoms, 32 k-points) on 16 vCPUs (AMD EPYC), summing to 13 min.", "r²SCAN single point with band energies, 2 runs (14 atoms, bands at 1 k-point): 7 s (32 k-points) and 9 s (4×4×4 k-mesh) on 4 vCPUs (AMD EPYC).", "HSE06 single point with band energies (14 atoms, 4×4×4 k-mesh, bands at 2 k-points): 23 s on 16 vCPUs (AMD EPYC).", "HSE06 single point, 2 runs (84 atoms, 6 k-points, cell with vacuum): 1.8 to 4.7 h each on 32 vCPUs (AMD EPYC).", "HSE06 single point, unfinished (56 atoms, 4 k-points, cell with vacuum): 5.0 h on 16 vCPUs (AMD EPYC).", "HSE06 single point, unfinished (84 atoms, 8 k-points, cell with vacuum): 5.0 h on 32 vCPUs (AMD EPYC).", "Together these used 478 vCPU-hours.", "These runs were for 6 cuts of its faces together."]}}